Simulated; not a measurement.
{"formula": "Sc2Mo3O12", "space_group": "Pbcn", "property": "point defect", "of": {"defect": "N on O's site", "site": ["O", "8d", 0.0275, 0.3231, 0.4225]}, "method": {"name": "HSE06 supercell at one k-point, with the atoms held where r²SCAN left them after a search in PBEsol, and corrected for its size", "program": "VASP 6.6.1, with our DFT code for the band gap and the permittivities, and pydefect 0.10.1 for the correction", "known_error": "Only two deep acceptors' levels were checked, which were 0.06 and 0.13 eV deeper than measured."}, "notes": ["In such a compound of Mo, HSE06's gap may be too wide as well as too narrow, and the levels' depths err with it.", "The remaining notes are on the crystal's structure and ground state.", "In a wide-gap oxide of Ti, V, Nb, Ta, Mo or W, the gap in r²SCAN is typically 0 to 15% below the measured edge of absorption, by our tests."], "caution": "Some of these results are doubtful; see the notes after them.", "values": {"host_band_gap_eV": 5.14, "stable_charges": null, "transition_levels": [{"charges": "+3/+2", "above_valence_band_eV": 0.9, "below_conduction_band_eV": 4.24}, {"charges": "+2/0", "above_valence_band_eV": null, "below_conduction_band_eV": null}, {"charges": "0/-1", "above_valence_band_eV": 2.37, "below_conduction_band_eV": 2.77}]}, "structure": {"cell": {"a": 13.296, "b": 9.591, "c": 9.686}, "sites": [["Sc", "8d", 0.119, 0.2492, 0.0349], ["Mo", "4c", 0, 0.9753, 0.25], ["Mo", "8d", 0.1447, 0.3968, 0.3804], ["O", "8d", 0.0275, 0.3231, 0.4225], ["O", "8d", 0.0592, 0.13, 0.8749], ["O", "8d", 0.0909, 0.0824, 0.1706], ["O", "8d", 0.1402, 0.4216, 0.9074], ["O", "8d", 0.1709, 0.3638, 0.2049], ["O", "8d", 0.2386, 0.3226, 0.4859]], "relaxed_in": "r²SCAN", "starting_structure": "a calculated one from the Materials Project"}, "ground_state": {"method": "r²SCAN", "program": "our DFT code", "energy_above_hull_meV_per_atom": 0, "magnetic_order": "none"}, "notes_on_the_results": {"notes": ["Charges from +3 to −1 were calculated, in a supercell of 68 atoms whose images lie 9.6 Å apart. There, at one mean-value k-point, away from Γ, VASP relaxed 23 defect structures with PBEsol, and then, with r²SCAN, the best at each charge that the defect held. A relaxation stops, often at its first step in the second functional, once it is predicted to gain under 4 meV more in the first or 8 meV in the second, and that gain is counted. One that runs out of steps may have up to 50 meV left. The size correction (after Kumagai and Oba) uses a static permittivity of 8.4 to 9.1 by axis. Of three sites it is on the one that is lowest at a charge of −1, by 0.05 and 0.06 eV in PBEsol. Its other charges were started only there, and on another site its levels may differ. Of the six sites that O has, only three were calculated.", "VASP then ran HSE06 on five of the defect's structures and on the perfect cell, with the atoms held. Those are the states that were stable in r²SCAN or might become so, and the hybrid hasn't tested any other charge. The valence-band top is the perfect cell's highest level, moved by r²SCAN's step from its k-point to the true top, and the gap of 5.1 eV is HSE06's by our DFT code.", "The study in r²SCAN has these doubts. The closed shell at a charge of +1 came out unstable beside a stable open one, from whose structure it wasn't started. So a lower form or spin of it may have been missed, and its energy and levels aren't settled. The hybrid ran only on its structures, so a level beside a charge of +1 isn't settled here either.", "As the Fermi level rises through the gap, the defect's charge seems to go from +3 to +2, then 0, then −1. (+3/+2) lies 0.90 eV above the valence-band top and 4.24 eV below the conduction-band bottom. (+2/0) isn't settled, and came out 2.35 eV above the valence-band top and 2.79 eV below the conduction-band bottom. It takes more than one electron at once (negative U), and there the charge +1 lies 0.54 eV higher. (0/−1) lies 2.37 eV above the valence-band top and 2.77 eV below the conduction-band bottom.", "Counting from the valence-band top, the study from r²SCAN's energies, in the same gap, has (+3/+2) at 0.89 eV; (+2/0) at 2.19 eV; (0/−1) at 2.40 eV. Not all of that study's levels are settled.", "At a charge of −1, it has 1 Mo at 1.72 Å and 1 Sc at 2.10 Å, where O had 1 Mo at 1.76 Å and 1 Sc at 2.11 Å. At a charge of 0, with one unpaired electron and 64% of the atoms' spin on one N, it has 1 Mo at 1.82 Å and 1 Sc at 2.21 Å, where O had 1 Mo at 1.76 Å and 1 Sc at 2.11 Å. At a charge of +2, with one unpaired electron and 86% of the atoms' spin on one N and one O, it has 1 O at 1.35 Å, where O had 1 Mo at 1.76 Å and 1 Sc at 2.11 Å (of which 1 Sc is now 5.14 Å away and 1 Mo is now 1.96 Å away), and lies 3.1 Å off the site, and one O atom has moved 1.5 Å away from the defect's site. At a charge of +3, it has 1 O at 1.23 Å, where O had 1 Mo at 1.76 Å and 1 Sc at 2.11 Å (of which 1 Sc is now 5.04 Å away and 1 Mo is now 2.06 Å away), and lies 3.0 Å off the site, and one Mo atom has moved 1.3 Å away from the defect's site.", "At a charge of +2, HSE06 leaves a force of 1.7 eV/Å, net of any in the perfect cell, on an atom, so that state might gain up to some tenths of an eV by relaxing.", "At a charge of +2 and +3 it has moved so far that it is really an interstitial beside a vacancy. Only the nearest neighbours are listed, so longer bonds may be left out."]}, "run_times": {"this_property": ["Our DFT code, r²SCAN single point (68 atoms, 8 k-points): 30 s on 4 vCPUs (Intel Xeon 6975P-C).", "Our DFT code, HSE06 single point with band energies (68 atoms, 4 k-points, bands at 4 k-points): 8.2 min on 32 vCPUs (AMD EPYC).", "Our DFT code, r²SCAN single point with band energies (68 atoms, 3×3×3 k-mesh, bands at 4 k-points): 43 s on 4 vCPUs (AMD EPYC 9R45).", "Our DFT code, r²SCAN DFPT Γ-point phonons, permittivity and Born charges with their ground state (68 atoms, 8 k-points, further k-points of its own for the field's response): 12 s on one H100 GPU.", "pydefect, finite-size charge corrections, 28 runs: 2 to 3 s each on 4 vCPUs (AMD EPYC), summing to 65 s.", "Its runs, timed or not, include those on the perfect crystal, and the semilocal search for the defect's structures."]}}